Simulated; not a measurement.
{"formula": "K3Zn2MnF9", "space_group": "P4/mmm", "property": "band gap", "method": {"name": "HSE06, without phonons or spin–orbit coupling", "program": "dft"}, "notes": ["Whether the gap is direct is judged in the zone of the magnetic cell, which is twice as large as the crystal's primitive cell and folds its bands.", "Excitations within a partly filled d shell can absorb light far below this gap.", "The remaining notes are on the crystal's structure and ground state.", "r²SCAN+U can choose the wrong magnetic order, or give one to a crystal that really has none."], "structure": {"cell": {"a": 4.103, "c": 12.265}, "sites": [["K", "1a", 0, 0, 0], ["K", "2g", 0, 0, 0.3257], ["Zn", "2h", 0.5, 0.5, 0.1633], ["Mn", "1d", 0.5, 0.5, 0.5], ["F", "1c", 0.5, 0.5, 0], ["F", "2e", 0, 0.5, 0.5], ["F", "2h", 0.5, 0.5, 0.3258], ["F", "4i", 0, 0.5, 0.1633]], "relaxed_in": "r²SCAN+U (U = 1.7 eV on Mn)", "starting_structure": "a calculated one, made by putting other elements into a structure from the Materials Project or the Crystallography Open Database and relaxing it with the learned potential PET-OMat"}, "values": {"band_gap_eV": 4.3, "gap_type": "indirect", "least_direct_gap_eV": 4.42, "sizes_of_the_largest_moments_within_atomic_spheres_μB": {"Mn": 4.19}}, "ground_state": {"method": "r²SCAN+U", "program": "dft", "energy_above_hull_meV_per_atom": 3, "band_gap_eV": 3.16, "magnetic_order": "antiferromagnetic"}, "notes_on_the_results": {"on_the_method": {"known_error": "We have no test on such salts of divalent manganese, and in our tests on ten ionic halides without moments, to which it gave 4 to 6 eV, HSE06 was 1.1 to 2.6 eV narrower than the measured band gap."}}, "run_times": {"this_property": ["HSE06 single point with band energies (30 atoms, 25 k-points, bands at 4 k-points, spin-polarised): 32 s on 16 vCPUs (AMD EPYC)."]}}